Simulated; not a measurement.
{"formula": "Sc2Zn15In2", "space_group": "R-3m", "property": "orbital make-up of the electronic states", "method": {"name": "r²SCAN, with Löwdin's projections of the states", "program": "our DFT code", "known_error": "In our tests on 61 crystals, our DFT code and VASP agreed within 0.05 eV on a centre and 1 point on a share nine times in ten, but another choice of orbitals often changes a share by 10 to 60% of itself, and typically moves a centre by 0.1 eV, or by 0.3 for an early metal's d and 0.7 for a metal's p."}, "notes": ["Our DFT code projects the states on free atoms' orbitals, made orthogonal by Löwdin's method, and our own script averages over energy, so counts and shares are approximate.", "A shell's centre is the mean energy of the middle 80% of its filled states, over all its element's atoms, and its marks are the means around their 10% and 90% points. Its count includes its share of the bonds, so a formally empty shell has one too.", "In our tests against measurement (in arXiv:1505.05245 and arXiv:2007.11150), r²SCAN put the d states of Zn and Cd 1.6 to 3.2 eV too high.", "Energies are from the Fermi level, and states are counted down to −17 eV. A shell may have gaps between its marks, so its centre is a mean and needn't be a level. Weight in a distant band can pull a mark far out, and the centre too.", "Densities of states are of both spins, and are converged to about 5%, except beside narrow peaks and in dips. Those at the Fermi level are averaged over about 0.1 eV, so beside a steep edge they take in its tail.", "The d shell of Sc is wide enough to take in part of the neighbours' states, so its weight in the filled states and at the Fermi level can be too high.", "These states are calculated without spin–orbit coupling, which would split In 5p."], "caution": "Some of these results are doubtful; see the notes after them.", "values": {"filled_shells": {"Sc 3d": {"electrons_per_atom": 2.3, "centre_eV": -1.77, "lower_mark_eV": -5.7, "upper_mark_eV": -0.3}, "Zn 3d": {"electrons_per_atom": 10.0, "centre_eV": -8.05, "lower_mark_eV": -8.7, "upper_mark_eV": -7.5}, "In 5s": {"electrons_per_atom": 1.4, "centre_eV": -6.59, "lower_mark_eV": -10.2, "upper_mark_eV": -2.6}, "In 5p": {"electrons_per_atom": 3.3, "centre_eV": -3.99, "lower_mark_eV": -8.8, "upper_mark_eV": -1.0}}, "states_at_the_fermi_level_per_eV_per_atom": 0.23, "mean_states_per_eV_per_atom_in_ranges_from_the_fermi_level": {"−1.5 to 0 eV": 0.29, "−0.3 to 0 eV": 0.22, "0 to 0.3 eV": 0.22, "0 to 1.5 eV": 0.39}, "shares_at_the_fermi_level_percent": {"Sc 3d": 36, "In 5p": 8, "Zn 3d": 2, "In 5s": 2, "the rest": 53}, "states_at_the_fermi_level_per_eV_per_atom_of_its_element": {"Sc 3d": 0.78, "Zn 3d": 0.006, "In 5s": 0.035, "In 5p": 0.17}}, "structure": {"cell": {"a": 9.009, "c": 12.895}, "sites": [["Sc", "6c", 0, 0, 0.3455], ["Zn", "9d", 0.5, 0, 0.5], ["Zn", "18f", 0.3202, 0, 0], ["Zn", "18h", 0.1574, 0.8426, 0.4915], ["In", "6c", 0, 0, 0.1075]], "relaxed_in": "r²SCAN", "starting_structure": "a guess, made by putting other elements into a known structure and scaling its cell"}, "ground_state": {"method": "r²SCAN", "program": "our DFT code", "energy_above_hull_meV_per_atom": 38, "magnetic_order": "none"}, "notes_on_the_results": {"notes": ["Within 1.5 eV of the Fermi level the density of states, per eV and atom and averaged over about 0.1 eV, is highest (0.81) at the upper end of that range. Within 1.5 eV of the Fermi level it is lowest (0.19) at −0.30 eV.", "The rest of the states lies in shells that aren't named, such as most elements' outer s, or in no orbital, as between the atoms. At the Fermi level it is so large that the named shells are a poor description. Most metals' empty p shells aren't projected on, so their neighbours' counts and shares take in part of that weight."]}, "run_times": {"this_property": ["Our DFT code, r²SCAN single point with density of states (19 atoms, 6×6×6 k-mesh, 10×10×10 k-mesh for the density of states): 34 s on 16 vCPUs (AMD EPYC)."]}}